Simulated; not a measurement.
{"title": "Diffusion of Sb through θ-TaN, by Ta vacancies", "series": ["Guests in θ-TaN, on the Ta site", "Sb in conducting nitrides, on a metal's site"], "method": "Plane-wave PAW DFT in our DFT code, in a neutral periodic cell of the ideal crystal, of fixed size, at 0 K, with no zero-point energy or spin–orbit coupling. The learned potential PET-OMat-S 1.0 proposed starting structures, and gives none of the values. r²SCAN relaxed them with quicker settings: a 2×2×2 k-mesh, a smearing of 0.2 eV, coarser grids, larger cores for a host's late metals, and plane waves that fade out around 390 eV. r²SCAN's energies are single points at those structures, on a 6×6×6 mesh (interpolated from a coarser one) with that cutoff at 510 eV and a search for lower electronic and magnetic states, and are extrapolated from a smearing of 0.1 eV to none. PBEsol, RPBE and optB86b-vdW gave single points on the coarse mesh, with spin only where r²SCAN has moments and with those structures stretched to each one's own lattice, and take r²SCAN's correction for the mesh. Tantalum has 13 valence electrons.", "search": "The potential found 13 forms and tried 60 paths between them. r²SCAN then made 20 relaxations, screened the saddles that could matter by single points, and made 13 climbing-image elastic bands, from bent starts. No saddle's vibrations were calculated. The search allows one vacancy, within 5.2 Å of the guest, and at most one host atom on a wrong site, so it leaves out clusters of vacancies. This is diffusion through the perfect lattice, while in a real film grain boundaries are often much faster.", "definitions": "The migration barrier is the highest saddle of the lowest path found on which the guest can travel without end, over the defect's lowest form. The pair has to travel as a whole, so the vacancy must also get round the guest, or leave it and come back. A binding energy is positive where the two attract. The activation energies are the highest saddle over the lone guest on its site, with and without the cost of making the vacancy, and hold at low temperature while few guests are paired. But where a vacancy costs less than the binding energy, most guests on these sites are paired in equilibrium, so the one with equilibrium vacancies counts from the pair, and equals the migration barrier. Clusters aren't allowed for. A guest that prefers another sort of site has to pay that difference too. A removed host atom goes to a reservoir at either of two limits. Each is where the host meets that pure element (body-centred cubic Ta; N₂ gas) or, if that comes first, where the other element's vacancies cost nothing. Each method has its own limits, which are named as in r²SCAN. These are outer bounds, which ignore antisites, the host's other compounds and any that the guest would form. A relaxation volume is by how much the defect would swell the crystal at a fixed shape (which the bulk modulus also assumes), and directions are on the conventional cell's three axes.", "known_errors": "Against measurements, the main method's activation energies with equilibrium vacancies, taken at a pure element's chemical potential or midway between the two and not at these records' narrower limits, were 51% off on average (2.25 eV, and at worst 101% too high, for Mo in MoSi₂) for 10 cases in TiC, ZrC, NbC, NiAl, MoSi₂, TiSi₂, CoSi₂ and TiN, and 9 were too high. That misses our mark for the values. The other functionals erred alike. The cell's size and the search's limits explain a part. The rest, which wasn't tested, is probably that real samples are off stoichiometry, and diffuse by clusters of defects or along boundaries. So diffusion in a real film may be many decades faster. The barrier wasn't checked apart from the other terms. In tests, a final mesh 1.6 times as dense moved 9 barriers by 0.01 eV on average (0.4% of their size, and 0.03 eV at most), and 21 vacancies' formation energies by 0.03 eV on average (1.4% of their size, and 0.13 eV at most). Cells of twice the size moved 14 barriers by 0.09 eV on average (3.0% of their size, and 0.39 eV at most), and 12 vacancies' formation energies by 0.07 eV on average (2.3% of their size, and 0.29 eV at most). VASP in our DFT code's place moved 7 barriers by 0.01 eV on average (0.3% of their size, and 0.02 eV at most), and 4 vacancies' formation energies by 0.01 eV on average (0.3% of their size, and 0.02 eV at most). The search can miss a lower path or form. Of 53 routes that a test searched again, twice as hard and with other potentials, 4 ended with a saddle or a resting form over 0.1 eV lower, and 2 with one that much higher, by up to 23% of the barrier. Binding energies are less sure in proportion. The denser mesh moved 7 of them by 0.03 eV on average (9% of their size, and 0.06 eV at most), and the larger cells moved 10 by 0.04 eV (10%, and 0.14 eV at most).", "host": {"name": "θ-TaN", "structure": "WC type", "space_group": "P-6m2 (187)", "r²SCAN lattice constants, Å": [2.936, 2.936, 2.885], "r²SCAN bulk modulus, GPa": 357, "supercell": "128 sites, at least 11.54 Å from their images", "formation energy, eV per atom": {"r²SCAN": -1.33, "PBEsol": -1.33, "RPBE": -0.94, "optB86b-vdW": -1.33}, "r²SCAN mean Bader charges, e": {"Ta": 1.66, "N": -1.66}, "r²SCAN chemical potentials, in eV from the pure elements'": {"Ta-rich": {"Ta": 0.0, "N": -2.65}, "N-rich": {"Ta": -2.65, "N": 0.0}}}, "values": {"migration barrier, eV": {"r²SCAN": 3.88, "PBEsol": 3.84, "RPBE": 3.61, "optB86b-vdW": 3.75}, "vacancy's formation energy, eV": {"against pure Ta": {"r²SCAN": 3.66, "PBEsol": 3.68, "RPBE": 3.01, "optB86b-vdW": 3.66}, "Ta-rich": {"r²SCAN": 3.66, "PBEsol": 3.68, "RPBE": 3.01, "optB86b-vdW": 3.66}, "N-rich": {"r²SCAN": 1.0, "PBEsol": 1.01, "RPBE": 1.12, "optB86b-vdW": 0.99}}, "activation energy with equilibrium vacancies, eV": {"Ta-rich": {"r²SCAN": 6.94, "PBEsol": 7.0, "RPBE": 6.09, "optB86b-vdW": 6.89}, "N-rich": {"r²SCAN": 4.28, "PBEsol": 4.33, "RPBE": 4.2, "optB86b-vdW": 4.22}}, "binding energy of the lowest pair, eV": {"r²SCAN": 0.6, "PBEsol": 0.51, "RPBE": 0.54, "optB86b-vdW": 0.53}, "activation energy at a fixed concentration of vacancies, eV": {"r²SCAN": 3.28, "PBEsol": 3.32, "RPBE": 3.08, "optB86b-vdW": 3.22}, "r²SCAN binding energy of a pair 5.09 Å apart, partly with the quicker settings, eV": 0.0, "the path's highest hop that moves the guest": {"in which": "the guest moves 2.52 Å", "its top over the lowest pair, eV": {"r²SCAN": 1.7, "PBEsol": 1.77, "RPBE": 1.61, "optB86b-vdW": 1.67}}, "directions": "That barrier is for travel within the (0 0 1) plane or any equivalent. A vacancy that goes further than 5.2 Å from the guest wasn't tried, and might open more directions at that barrier.", "migration barrier in all three dimensions (an upper bound), eV": {"r²SCAN": 4.31, "PBEsol": 4.23, "RPBE": 4.04, "optB86b-vdW": 4.17}, "agreement": "r²SCAN, PBEsol, RPBE and optB86b-vdW put the migration barrier from 3.61 to 3.88 eV, a spread of 7% of r²SCAN's value."}, "rates": {"about": "Each is log₁₀ of a rate in s⁻¹, as ν exp(−E/kT) with that functional's energy. ν is 3.5 THz, the frequency in a sine-shaped well of the limiting hop's r²SCAN height, length and mass. That leaves out the entropy and the number of equivalent hops, which can add two or more decades, and an error of 0.1 eV is 0.75 decades at 400 °C.", "one pair's passages over the highest saddle": {"100 °C": {"r²SCAN": -39.9, "PBEsol": -39.3, "RPBE": -36.3, "optB86b-vdW": -38.1}, "400 °C": {"r²SCAN": -16.5, "PBEsol": -16.2, "RPBE": -14.5, "optB86b-vdW": -15.6}, "800 °C": {"r²SCAN": -5.7, "PBEsol": -5.5, "RPBE": -4.4, "optB86b-vdW": -5.1}}}, "the lowest form, in r²SCAN": {"form": "The guest is on a site of Ta, 0.39 Å from its centre. Empty site: Ta (2.5 Å from the guest).", "guest's nearest atoms' distances, Å": {"N": [2.2, 2.21, 2.21, 2.63, 2.63, 2.63]}, "guest's Bader charge, e": 1.06, "guest's Bader volume, Å³": 15.5, "guest's moment, μB": 0.01, "relaxation volume, Å³": 1.2, "atoms around the guest (x y z from it, Å)": "N -1.64 -0.95 -1.13; N 1.64 -0.95 -1.13; N 0.00 1.90 -1.13; N 0.00 1.79 1.93; N -1.55 -0.90 1.93; N 1.55 -0.90 1.93; Ta -2.93 -0.02 0.39; Ta -1.45 2.54 0.39; Ta 2.93 -0.01 0.39; Ta 1.45 2.54 0.39; Ta 1.48 -2.53 0.39; Ta -1.48 -2.53 0.39; Ta 0.00 0.00 3.26"}, "the highest saddle, in r²SCAN": {"on a hop in which": "an atom of Ta moves 2.85 Å", "that atom's nearest atoms' distances, Å": {"N": [1.98, 1.98, 2.45, 2.45, 2.53, 2.53], "Ta": [2.54]}, "guest's nearest atoms' distances, Å": {"N": [2.22, 2.22, 2.45, 2.45, 2.51, 2.51], "Ta": [2.78, 2.83]}, "guest's Bader charge, e": 1.0, "guest's Bader volume, Å³": 15.5, "guest's moment, μB": 0.01, "relaxation volume, Å³": 4.6, "atoms around the guest (x y z from it, Å)": "N -1.38 -0.61 -1.63; N -1.38 -0.61 1.63; N 1.75 -0.68 -1.58; N 1.75 -0.68 1.58; N 0.15 1.96 -1.56; N 0.15 1.96 1.57; Ta -2.78 0.18 0.00; Ta 1.65 -2.30 0.00; Ta 0.17 0.21 -2.91; Ta 0.17 0.21 2.91; Ta -1.31 2.71 0.00; Ta 1.58 2.66 0.00; Ta 3.09 0.20 0.00"}, "path": {"about": "Energies here are r²SCAN's with the quicker settings, over form A, which is the lowest with the final ones. These hops can be repeated without end, and each round advances the guest by 2.54 Å along [1 -1 0] on average.", "forms": {"A": {"energy, eV": 0.0, "form": "The guest is on a site of Ta, 0.39 Å from its centre. Empty site: Ta (2.5 Å from the guest)."}, "B": {"energy, eV": 0.17, "form": "The guest is on a site of Ta, 0.21 Å from its centre. Empty site: Ta (2.7 Å from the guest)."}, "C": {"energy, eV": 0.6, "form": "The guest is on a site of Ta, 0.01 Å from its centre. Empty site: Ta (5.1 Å from the guest)."}}, "hops": [{"from": "B", "to": "C", "in which": "an atom of Ta moves 2.85 Å", "top, eV": 3.88}, {"from": "C", "to": "B", "in which": "an atom of Ta moves 2.85 Å", "top, eV": 3.88}, {"from": "B", "to": "B", "in which": "an atom of Ta moves 2.89 Å", "top, eV": 3.45}, {"from": "B", "to": "B", "in which": "the guest moves 2.52 Å", "top, eV": 1.67}]}, "run_times": ["r²SCAN relaxation of the perfect supercell, in our DFT code (128 atoms): 56 s on 16 vCPUs (AMD EPYC).", "r²SCAN single points at the full cutoff, on the fine mesh with a search for lower electronic states, and on the coarse mesh, in our DFT code, 2 runs (127 to 128 atoms): 532 to 1,585 s each on 16 vCPUs (AMD EPYC).", "single points in PBEsol, RPBE, optB86b-vdW, in our DFT code, 2 runs (127 to 128 atoms): 117 to 940 s each on 8 vCPUs (AMD EPYC).", "relaxations of a reference crystal or molecule in each functional, in our DFT code, 8 runs (1 to 6 atoms): 5 to 54 s each on 8 vCPUs (AMD EPYC).", "a search for forms and paths with the learned potential PET-OMat-S 1.0, which only proposes structures (127 atoms): 604 s on 8 vCPUs (AMD EPYC).", "a stretch of the search for the lowest path, which is many r²SCAN relaxations and elastic bands, in our DFT code (127 atoms): 315 s on one H100.", "r²SCAN single points at the full cutoff, on the fine mesh with a search for lower electronic states, and on the coarse mesh, in our DFT code, 6 runs (127 to 128 atoms): 30 to 103 s each on one H100.", "single points in PBEsol, RPBE, optB86b-vdW, in our DFT code, 2 runs (127 to 128 atoms): 13 to 143 s each on one H100.", "a search for single sites' forms with the learned potential PET-OMat-S 1.0, which only proposes structures, 2 runs (127 to 128 atoms): 59 to 508 s each on 4 vCPUs (AMD EPYC).", "r²SCAN relaxations of one site, in our DFT code, 2 runs (127 to 128 atoms): 99 to 144 s each on 8 vCPUs (AMD EPYC, AMD EPYC 9755)."]}